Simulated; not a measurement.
{"formula": "HfS2", "space_group": "P-3m1", "property": "point defect", "of": {"defect": "interstitial Hf"}, "method": {"name": "r²SCAN+rVV10 supercell at one k-point, searched from several starting structures in PBEsol, corrected for its size, and set against HSE06's band edges", "program": "VASP 6.6.1, with our DFT code for the band edges and the permittivity, and pydefect 0.10.1 for the correction", "known_error": "This sort of defect wasn't checked systematically, but donors' levels deeper than 0.1 eV were 0.4 eV from measured ones on average, and anion vacancies' 0.6 eV; formation energies were 0.5 eV off for Schottky and Frenkel pairs, nearly all in halides, and a like calculation of neutral oxygen vacancies was 0.8 eV off."}, "notes": ["Charges from +4 to +2 were calculated, in a supercell of 54 atoms whose images lie 10.9 Å apart. There, at one mean-value k-point, away from Γ, VASP relaxed ten defect structures with PBEsol, and then, with r²SCAN+rVV10, the best at each charge that the defect held. A relaxation stops, often at its first step in the second functional, once it is predicted to gain under 4 meV more in the first or 8 meV in the second, and that gain is counted. One that runs out of steps may have up to 50 meV left. The size correction (after Kumagai and Oba) uses a static permittivity of 5 to 36 by axis.", "Each charge's spin was chosen in PBEsol, at a k-point that splits degenerate levels, so a higher one may be the true one. Only the nearest neighbours are listed, so longer bonds may be left out.", "The remaining notes are on the crystal's structure and ground state.", "A crystal with this formula and space group has been made, but this one began from another, predicted structure, and needn't have the same arrangement of atoms.", "The gap in r²SCAN+rVV10 is typically 20 to 30% too narrow, by our tests."], "caution": "Some of these results are doubtful; see the notes after them.", "values": {"host_band_gap_eV": 1.86, "stable_charges": [4, 3, 2, 1, 0], "further_charges_may_be_stable": true, "transition_levels": [{"charges": "+4/+3", "above_valence_band_eV": 1.73, "below_conduction_band_eV": 0.13}, {"charges": "+3/+2", "above_valence_band_eV": null, "below_conduction_band_eV": null}, {"charges": "+2/+1", "above_valence_band_eV": null, "below_conduction_band_eV": null}, {"charges": "+1/0", "above_valence_band_eV": null, "below_conduction_band_eV": null}], "formation_energy_with_fermi_level_at_valence_band_top_eV": {"+4": -6.11, "+3": -4.39, "+2": null, "+1": null, "0": null}, "formation_energy_with_fermi_level_in_mid_gap_eV": -2.4, "growth_for_these_energies": {"favours_the_defect": "most", "chemical_potentials_from_elements_at_0_K_eV": {"Hf": -1.69}, "in_equilibrium_with": ["solid Hf₅S₈ (structure by analogy)"]}, "opposite_growth": {"chemical_potentials_from_elements_at_0_K_eV": {"Hf": -5.11}, "in_equilibrium_with": ["solid HfS₃ from the Materials Project"], "adds_to_formation_energy_eV": 3.42}, "unpaired_electrons": {"+4": 0, "+3": 1, "+2": 0}}, "structure": {"cell": {"a": 3.63, "c": 5.88}, "sites": [["Hf", "1a", 0, 0, 0], ["S", "2d", "1/3", "2/3", 0.2446]], "relaxed_in": "r²SCAN+rVV10", "starting_structure": "a guess, made by putting other elements into another crystal's structure, and relaxing or resizing it with learned potentials"}, "ground_state": {"method": "r²SCAN+rVV10", "program": "our DFT code", "energy_above_hull_meV_per_atom": 0, "magnetic_order": "none"}, "notes_on_the_results": {"notes": ["Aligned by the mean electrostatic potential, HSE06's valence-band top lies 0.30 eV below r²SCAN+rVV10's, and its conduction-band bottom 0.20 eV above r²SCAN+rVV10's, whose gap is 1.35 eV with the supercell's settings. These values leave out spin–orbit coupling, which hardly changes the ground state's gap. Unless it is said below, a deep level stays put while those edges move, so its depth changes by that edge's shift.", "The level (+2/+1) is shallow: no supercell had that charge, and a hydrogen-like model with a calculated band mass of 0.63 free-electron masses binds it by roughly 0.096 eV. The level (+1/0) is shallow: no supercell had that charge, and a hydrogen-like model with a calculated band mass of 0.63 free-electron masses binds it by roughly 0.024 eV. At a charge of +3 and +2 the electron has a wide orbital made of the band's own states, so that electron's energy is counted from the conduction-band bottom, and moves with it from r²SCAN to HSE06. It isn't clear whether one of its orbitals shifts with a band edge from r²SCAN to HSE06, which leaves its level (+3/+2) unsettled.", "At a charge of +4, it has 6 S at 2.53 Å. At a charge of +3, with one unpaired electron and 33% of the atoms' spin on one Hf, it has 6 S at 2.55 Å. At a charge of +2, it has 6 S at 2.56 Å.", "From its element at 0 K, whatever else that would form, it costs 1.69 eV less.", "Where Hf has a partly filled d or f shell, its levels are less sure, since r²SCAN misplaces such a shell. No run was made at a charge of +1 and 0, so a deeper state there isn't ruled out. No run was made at a negative charge, since the search stops where PBEsol shows no level of the defect's own for more electrons, so such a state isn't ruled out.", "These numbers aren't settled, and are only for information. With the Fermi level at the valence-band top, the formation energy came out at −2.65 eV at a charge of +2, −0.88 eV at +1 and 0.95 eV at 0. Counted from the valence-band top, the runs put the level (+3/+2) at 1.74 eV, the level (+2/+1) at 1.76 eV and the level (+1/0) at 1.83 eV.", "With the Fermi level less than 1.53 eV above the valence-band top its energy is below zero, so it would form until it had pushed the Fermi level back.", "The remaining notes are on the crystal's structure and ground state.", "The crystal's relaxation began in space group P-3m1 with 9 atoms in the primitive cell, and ended within 0.03 Å of a smaller cell in that group.", "Only estimates put some other structures of this formula higher, so one may still be lower. They rest on stored DFT results in our DFT code's r²SCAN, shifted by a fit to the scale of our DFT code's r²SCAN+rVV10. Only the shift depends on structures that a learned potential relaxed."]}, "run_times": {"this_property": ["Our DFT code, r²SCAN single point, 2 runs (3 atoms): 4 s (196 k-points) and 5 s (700 k-points) on 4 vCPUs (AMD EPYC).", "Our DFT code, r²SCAN single point with band energies, 3 runs (3 atoms): from 6 s (196 k-points, bands at 119 k-points) to 6 s (320 k-points, bands at 4 k-points) on 4 vCPUs (AMD EPYC), summing to 18 s.", "Our DFT code, HSE06 single point with band energies (3 atoms, 288 k-points, bands at 4 k-points): 49 s on 16 vCPUs (Intel Xeon).", "Our DFT code, r²SCAN DFPT Γ-point phonons, permittivity and Born charges with their ground state (3 atoms, 288 k-points, further k-points of its own for the field's response): 27 s on 4 vCPUs (AMD EPYC).", "pydefect, finite-size charge corrections, 13 runs: 2 to 4 s each on 4 vCPUs, summing to 36 s.", "Its runs, timed or not, include those on the perfect crystal, and any on an element, but not those behind its hull of competing phases."]}}